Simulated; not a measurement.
{"formula": "C13H12Br2N4OPb", "space_group": "P-1", "property": "Bader charges", "method": {"name": "r²SCAN+rVV10, with Bader's analysis of the density", "program": "our DFT code", "known_error": "In our tests on over 100 crystals, our DFT code's and VASP's mean charges of an element differed by 0.01 e in the median, and by about 0.3 e at most, in perchlorates, where our DFT code's match a calculation with all the electrons."}, "notes": ["Sites are numbered by element in the order of the structure's list, and are given only where an element's atoms differ by 0.05 e or more.", "A Bader charge is not an oxidation state: in a salt it's usually smaller, and in an alloy it also counts how the atoms share the space.", "Our own script averages the atoms' charges, and gives any maximum of the density on a bond between two like atoms of a non-metal or metalloid to those atoms.", "The values leave out spin–orbit coupling.", "The remaining notes are on the crystal's structure and ground state.", "The gap in r²SCAN+rVV10 is typically 20 to 30% too narrow, by our tests."], "structure": {"cell": {"a": 8.211, "b": 8.58, "c": 10.857, "alpha": 101.19, "beta": 92, "gamma": 95.13}, "sites": [["Pb", "2i", 0.1199, 0.1652, 0.1659], ["C", "2i", 0.0111, 0.7827, 0.4332], ["C", "2i", 0.0656, 0.8576, 0.3368], ["C", "2i", 0.122, 0.6959, 0.4984], ["C", "2i", 0.1241, 0.5343, 0.7696], ["C", "2i", 0.1509, 0.2031, 0.5341], ["C", "2i", 0.1762, 0.3791, 0.9306], ["C", "2i", 0.1838, 0.0482, 0.6922], ["C", "2i", 0.2401, 0.4517, 0.8361], ["C", "2i", 0.2492, 0.1183, 0.5975], ["C", "2i", 0.2724, 0.643, 0.4354], ["C", "2i", 0.4024, 0.4324, 0.8071], ["C", "2i", 0.4172, 0.2726, 0.9639], ["C", "2i", 0.4917, 0.3415, 0.8719], ["O", "2i", 0.0204, 0.4631, 0.2025], ["N", "2i", 0.0287, 0.0596, 0.7235], ["N", "2i", 0.0779, 0.6711, 0.6067], ["N", "2i", 0.182, 0.5967, 0.672], ["N", "2i", 0.2625, 0.2927, 0.9932], ["H", "2i", 0.05, 0.3889, 0.9543], ["H", "2i", 0.1909, 0.8544, 0.308], ["H", "2i", 0.1997, 0.2589, 0.4601], ["H", "2i", 0.2433, 0.6034, 0.3349], ["H", "2i", 0.257, 0.9813, 0.7446], ["H", "2i", 0.3054, 0.6214, 0.6657], ["H", "2i", 0.3181, 0.5442, 0.4715], ["H", "2i", 0.371, 0.7405, 0.4505], ["H", "2i", 0.3749, 0.1053, 0.5734], ["H", "2i", 0.382, 0.6767, 0.1469], ["H", "2i", 0.4601, 0.4872, 0.7355], ["H", "2i", 0.4828, 0.1998, 0.0161], ["Br", "2i", 0.195, 0.8747, 0.9956], ["Br", "2i", 0.4505, 0.1865, 0.2972]], "relaxed_in": "r²SCAN+rVV10", "starting_structure": "a measured one from the Crystallography Open Database"}, "values": {"mean_charges_e": {"Pb": 1.3, "C": 0.33, "O": -1.24, "N": -1.09, "H": 0.12, "Br": -0.67}, "charges_of_unlike_sites_e": {"C1": -0.01, "C2": 0.56, "C3": 0.69, "C4": 1.5, "C5": -0.03, "C6": 0.58, "C7": 0.54, "C8": -0.01, "C9": -0.02, "C10": -0.05, "C11": -0.04, "C12": 0.54, "C13": -0.01, "N1": -1.34, "N2": -0.8, "N3": -0.89, "N4": -1.35, "H1": 0.12, "H2": 0.07, "H3": 0.1, "H4": 0.07, "H5": 0.11, "H6": 0.47, "H7": 0.04, "H8": 0.06, "H9": 0.07, "H10": 0.09, "H11": 0.08, "H12": 0.12, "Br1": -0.63, "Br2": -0.7}, "mean_basin_volumes_Å3": {"Pb": 23.6, "C": 9.4, "O": 16.2, "N": 13.3, "H": 6.2, "Br": 40.6}}, "ground_state": {"method": "r²SCAN+rVV10", "program": "our DFT code", "energy_above_hull_meV_per_atom": 219, "magnetic_order": "none"}, "run_times": {"this_property": ["Our DFT code, r²SCAN+rVV10 single point with Bader charges (66 atoms, 60 k-points): 51 s on 16 vCPUs (AMD EPYC)."]}}